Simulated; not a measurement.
{"formula": "LiAl3", "space_group": "Pm-3m", "property": "surface energy and work function", "of": {"face": "(1 1 0)", "termination": "half a plane of LiAl, with 2 Al at 1.41 Å beneath it as cut"}, "method": {"name": "r²SCAN on a slab", "program": "dft", "known_error": "In our r²SCAN tests, work functions were 0.2 eV too low on average and up to 0.7 (37 faces of 16 crystals), and five elements' mean surface energies within 21% of measurement; compounds' are untested."}, "notes": ["The surface stress is rough: in our test on one face of a metal, it went from 0.8 to 1.9 N/m with the mesh and the thickness.", "The cut leaves half of one plane on each side, and a face that ends in a whole plane can have very different values.", "The cut breaks 26.5 Al–Al (2.83 Å) and 26.5 Li–Al (2.83 Å) bonds per nm², for the two new faces together.", "The slab is bare and stoichiometric. A learned potential (PET-OMat) chose its cut and starting positions, from which r²SCAN relaxed it. A reconstruction may have been missed, and no other thickness was tried."], "values": {"surface_energy_J_per_m2": 0.94, "work_function_eV": 3.86, "tensile_surface_stress_averaged_over_directions_N_per_m": 0.9, "outer_atoms_move_out_from_slab_middle_A": {"Li": 0.15, "Al": -0.11}}, "structure": {"cell": {"a": 4}, "sites": [["Li", "1a", 0, 0, 0], ["Al", "3c", 0, 0.5, 0.5]], "relaxed_in": "r²SCAN", "starting_structure": "a calculated one from the Materials Project", "slab": {"atoms": 48, "thickness_A": 17.0, "surface_cell": {"a": 5.66, "b": 8.0, "gamma": 90.0}}}, "ground_state": {"method": "r²SCAN", "program": "dft", "energy_above_hull_meV_per_atom": 12, "magnetic_order": "none"}, "notes_on_the_results": {"notes": ["Another cut of this face gives 0.99 J/m², as the mean of its two sides.", "Another cut of this face gives 0.94 J/m²."]}, "run_times": {"this_property": ["The learned potential PET-OMat, first guess at the structure, which DFT may not use (4 atoms): 10 s on 4 vCPUs (AMD EPYC).", "The learned potential PET-OMat, screening and relaxations of candidate slabs, 3 runs (at most 112 atoms): from 28 s (1 face) to 79 s (8 faces) on 16 vCPUs, summing to 2.6 min.", "r²SCAN relaxation in a fixed cell (28 atoms, 49 k-points, cell with vacuum, 4 steps): 11 s on 16 vCPUs (Intel Xeon).", "r²SCAN single point (28 atoms, 100 k-points, cell with vacuum): 11 s on 16 vCPUs (Intel Xeon).", "r²SCAN single point, 2 runs (4 atoms): 5 s (3,332 k-points) and 8 s (2,900 k-points) on 4 vCPUs (AMD EPYC).", "r²SCAN single point (8 atoms, 1,610 k-points): 3 s on one H100 GPU.", "r²SCAN relaxation in a fixed cell, 5 runs (cell with vacuum): from 8 s (16 atoms, 81 k-points, 4 steps) to 32 s (48 atoms, 35 k-points, 4 steps) on 16 vCPUs (AMD EPYC), summing to 93 s.", "r²SCAN single point, 3 runs: from 13 s (4 atoms, 3,220 k-points) to 28 s (16 atoms, 196 k-points, cell with vacuum) on 4 vCPUs (AMD EPYC), summing to 56 s.", "r²SCAN single point, 4 runs (cell with vacuum): from 20 s (24 atoms, 140 k-points) to 30 s (48 atoms, 70 k-points) on 16 vCPUs (AMD EPYC), summing to 99 s.", "Together these used 1.7 vCPU-hours and 3 s of an H100.", "These runs were for 6 cuts of its faces together."]}}